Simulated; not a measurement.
{"formula": "MgPt2In4", "space_group": "R-3m", "property": "orbital make-up of the electronic states", "method": {"name": "r²SCAN, with Löwdin's projections of the states", "program": "our DFT code", "known_error": "In our tests on 61 crystals, our DFT code and VASP agreed within 0.05 eV on a centre and 1 point on a share nine times in ten, but another choice of orbitals often changes a share by 10 to 60% of itself, and typically moves a centre by 0.1 eV, or by 0.3 for an early metal's d and 0.7 for a metal's p."}, "notes": ["Our DFT code projects the states on free atoms' orbitals, made orthogonal by Löwdin's method, and our own script averages over energy, so counts and shares are approximate.", "A shell's centre is the mean energy of the middle 80% of its filled states, over all its element's atoms, and its marks are the means around their 10% and 90% points. Its count includes its share of the bonds, so a formally empty shell has one too.", "Energies are from the Fermi level, and states are counted down to −12 eV, or −17 for In 5s and In 5p. A shell may have gaps between its marks, so its centre is a mean and needn't be a level. Weight in a distant band can pull a mark far out, and the centre too.", "Densities of states are of both spins, and are converged to about 5%, except beside narrow peaks and in dips. Those at the Fermi level are averaged over about 0.1 eV, so beside a steep edge they take in its tail.", "The rest of the states lies in shells that aren't named, such as most elements' outer s, or in no orbital, as between the atoms. Most metals' empty p shells aren't projected on, so their neighbours' counts and shares take in part of that weight.", "These states are calculated without spin–orbit coupling, which would split In 5p and Pt 5d."], "values": {"filled_shells": {"Pt 5d": {"electrons_per_atom": 9.1, "centre_eV": -3.52, "lower_mark_eV": -4.9, "upper_mark_eV": -2.3}, "In 5s": {"electrons_per_atom": 1.2, "centre_eV": -5.6, "lower_mark_eV": -8.5, "upper_mark_eV": -1.4}, "In 5p": {"electrons_per_atom": 2.0, "centre_eV": -3.25, "lower_mark_eV": -7.2, "upper_mark_eV": -0.5}}, "states_at_the_fermi_level_per_eV_per_atom": 0.39, "mean_states_per_eV_per_atom_in_ranges_from_the_fermi_level": {"−1.5 to 0 eV": 0.42, "−0.3 to 0 eV": 0.37, "0 to 0.3 eV": 0.4, "0 to 1.5 eV": 0.35}, "shares_at_the_fermi_level_percent": {"In 5p": 64, "Pt 5d": 16, "In 5s": 11, "the rest": 9}, "states_at_the_fermi_level_per_eV_per_atom_of_its_element": {"Pt 5d": 0.22, "In 5s": 0.073, "In 5p": 0.44}}, "structure": {"cell": {"a": 4.493, "c": 27.46}, "sites": [["Mg", "3a", 0, 0, 0], ["Pt", "6c", 0, 0, 0.0972], ["In", "6c", 0, 0, 0.1995], ["In", "6c", 0, 0, 0.3981]], "relaxed_in": "r²SCAN", "starting_structure": "a calculated one from the Alexandria database"}, "ground_state": {"method": "r²SCAN", "program": "our DFT code", "energy_above_hull_meV_per_atom": 61, "magnetic_order": "none"}, "notes_on_the_results": {"notes": ["Within 1.5 eV of the Fermi level the density of states, per eV and atom and averaged over about 0.1 eV, is highest (0.49) at −0.50 eV. Within 1.5 eV of the Fermi level it is lowest (0.29) at +1.25 eV."]}, "run_times": {"this_property": ["Our DFT code, r²SCAN single point with density of states (7 atoms, 9×9×9 k-mesh, 17×17×17 k-mesh for the density of states): 21 s on 16 vCPUs (AMD EPYC)."]}}